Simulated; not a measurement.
{"formula": "TlPdPS4", "space_group": "I4/mcm", "property": "band gap", "method": {"name": "HSE06, without phonons or spin–orbit coupling, but for the values that name the coupling", "program": "dft", "known_error": "In our tests on nine compounds of Pd, Pt or Ir without moments, none an oxide, fluoride or chloride, HSE06 missed the measured gap by 0.3 eV on average, either way."}, "notes": ["The change that spin–orbit coupling makes to the gap is from HSE06 made self-consistent with it.", "Coordinates of k are in the reciprocal axes of the conventional cell."], "values": {"band_gap_eV": 1.94, "gap_type": "indirect", "valence_top_at": "zone-boundary point k = (0, 0, 1)", "conduction_bottom_at": "Γ", "least_direct_gap_eV": 2.33, "least_direct_gap_at": "Γ", "band_gap_with_spin_orbit_eV": 1.89, "least_direct_gap_with_spin_orbit_eV": 2.29}, "structure": {"cell": {"a": 7.792, "c": 12.306}, "sites": [["Tl", "4a", 0, 0, 0.25], ["Pd", "4d", 0, 0.5, 0], ["P", "4b", 0, 0.5, 0.25], ["S", "16l", 0.1413, 0.6413, 0.141]], "relaxed_in": "r²SCAN+rVV10", "starting_structure": "a calculated one, made by putting other elements into a structure from the Materials Project or the Crystallography Open Database and relaxing it with the learned potential PET-OMat"}, "ground_state": {"method": "r²SCAN+rVV10", "program": "dft", "energy_above_hull_meV_per_atom": 11, "band_gap_eV": 1.25, "band_gap_with_spin_orbit_eV": 1.21, "magnetic_order": "none"}, "run_times": {"this_property": ["HSE06 single point with band energies (14 atoms, 75 k-points, bands at 3 k-points): 15 s on 16 vCPUs (AMD EPYC).", "HSE06 single point (14 atoms, 16 k-points): 11 s on 16 vCPUs (Intel Xeon).", "HSE06+SOC single point (14 atoms, 16 k-points): 54 s on 16 vCPUs (AMD EPYC).", "Together these used 21 vCPU-minutes."]}}